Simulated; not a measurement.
{"formula": "SrIrIn4", "space_group": "Cmcm", "property": "electric field gradients and quadrupole couplings", "method": {"name": "r²SCAN", "program": "dft", "known_error": "These runs use's own PAW data, which differ from the ground state's."}, "notes": ["The gradients are for atoms at rest. Vzz is the tensor's principal value of largest size. A coupling is the size of eQVzz/h, for the isotope's tabulated quadrupole moment Q (Stone, IAEA, INDC(NDS)-0833, 2021). A site's number counts its element's sites in the structure's order.", "Spin–orbit coupling is left out, which can move the gradients at and beside Ir and In. In our tests it moved some heavy elements' by next to nothing, and Bi's in Bi₂Se₃ by over half."], "caution": "Some of these results are doubtful; see the notes after them.", "structure": {"cell": {"a": 4.532, "b": 17.291, "c": 7.476}, "sites": [["Sr", "4c", 0, 0.3749, 0.25], ["Ir", "4c", 0, 0.7248, 0.25], ["In", "4a", 0, 0, 0], ["In", "4c", 0, 0.5709, 0.25], ["In", "8f", 0, 0.1874, 0.0498]], "relaxed_in": "r²SCAN", "starting_structure": "a calculated one from the Alexandria database"}, "values": {"sites": {"Sr": {"Vzz_1e21_V_per_m2": 4.85, "asymmetry": 0.07, "isotope": "87Sr", "quadrupole_coupling_size_MHz": 35.8, "highest_NQR_line_MHz": 5.96}, "Ir": {"Vzz_1e21_V_per_m2": 5.93, "asymmetry": 0.92, "Vzz_axis": "along c", "isotope": "191Ir", "quadrupole_coupling_size_MHz": 117, "highest_NQR_line_MHz": 66.2}, "In1": {"Vzz_1e21_V_per_m2": -8.12, "asymmetry": 0.85, "isotope": "115In", "quadrupole_coupling_size_MHz": 152, "highest_NQR_line_MHz": 23.7}, "In2": {"Vzz_1e21_V_per_m2": -20.8, "asymmetry": 0.09, "isotope": "115In", "quadrupole_coupling_size_MHz": 389, "highest_NQR_line_MHz": 64.8}, "In3": {"Vzz_1e21_V_per_m2": 11.6, "asymmetry": 0.57, "isotope": "115In", "quadrupole_coupling_size_MHz": 217, "highest_NQR_line_MHz": 35.1}}}, "ground_state": {"method": "r²SCAN", "program": "dft", "energy_above_hull_meV_per_atom": 21, "magnetic_order": "none"}, "notes_on_the_results": {"notes": ["By Löwdin's projections in the DFT code, Ir's d orbitals hold 8.24 electrons, and dxy + dx²−y² − (dxz + dyz)/2 − dz² is 0.00, with z along the axis of Vzz. These counts move charge from anions to cations, so they compare only between sites with like neighbours, and to about 0.03 electron. A positive imbalance makes Vzz more positive, but uneven p orbitals, which aren't counted, often outweigh it.", "The gradient at Ir is less sure than the known error says.", "At Sr, In1, In2 and In3, a coarser mesh of k-points may change the gradient by up to a quarter, or by 0.04 × 10²¹ V/m² where it is small.", "Where the asymmetry is near 1, Vzz's sign and axis say little.", "The remaining notes are on the crystal's structure and ground state.", "The crystal lies 21 meV per atom above another structure of this formula, one from the Materials Project in space group Pmma."]}, "run_times": {"this_property": ["r²SCAN single point with electric field gradients (12 atoms, 756 k-points): 28 s on 4 vCPUs (AMD EPYC).", "r²SCAN single point with electric field gradients on a coarser k-mesh as a check (12 atoms, 360 k-points): 59 s on 4 vCPUs (Intel Xeon).", "r²SCAN single point (12 atoms, 360 k-points): 17 s on 16 vCPUs (AMD EPYC).", "Together these used 10 vCPU-minutes."]}}